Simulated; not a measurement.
{"formula": "FeS2", "space_group": "Pnnm", "property": "lattice thermal conductivity", "of": {"temperature_K": 300}, "method": {"name": "the phonons' Boltzmann equation with three-phonon, four-phonon and isotope scattering, and wave-like tunnelling between branches, on forces from r²SCAN", "program": "The DFT code, phono3py 4.13 and FourPhonon 1.3, with our own scripts for the force constants", "known_error": "In our test of r²SCAN near 300 K on 44 crystals that are bonded in three dimensions, it lay typically 13% above single crystals' measured values and 50% above polycrystals', and one in ten was off by a factor of 2."}, "notes": ["The conductivity is a mean over directions, for the perfect lattice as it is at 0 K, whether or not that survives to this temperature.", "The force constants were fitted to the forces in 156 randomly displaced supercells, with Born charges found by perturbation theory with r²SCAN.", "The strongest bonds set the cubic forces' share, which says little of a loosely held atom.", "The carriers' medians are weighted by the heat that each mode carries, and that of the free path needn't be the product of the other two. These medians follow whichever modes still carry the heat, so more scattering can raise them.", "Branches are counted from the lowest at each wavevector.", "The phonons' mesh has 1,755 wavevectors, and a listed mode's share of the heat is that of all its equivalent wavevectors together. The modes nearest Γ also stand for the longer waves that the mesh misses, so their shares, and those of the lowest frequencies, depend on the mesh.", "The grains' walls are taken to scatter every phonon. The values by axis within one grain have the bulk crystal's tunnelling.", "Wavevectors q are in the reciprocal axes of the conventional cell.", "The remaining notes are on the crystal's structure and ground state.", "The gap in r²SCAN is typically 20 to 30% too narrow, by our tests."], "values": {"conductivity_W_per_m_K": 58, "conductivity_by_axis_W_per_m_K": {"a": 48, "b": 51, "c": 75}, "isotopically_pure_conductivity_W_per_m_K": 64, "conductivity_in_100_nm_grains_W_per_m_K": 35, "conductivity_by_axis_within_one_100_nm_grain_W_per_m_K": {"a": 30, "b": 31, "c": 44}, "frequency_below_which_heat_is_carried_in_100_nm_grains_cm-1": {"50%": 206, "90%": 311}, "percent_of_heat_by_the_lowest_three_branches_in_100_nm_grains": 62, "lattice_thermal_diffusivity_mm2_per_s": 23, "isochoric_heat_capacity_MJ_per_m3_K": 2.51, "heat_carriers": {"median_free_path_nm": 59, "median_speed_km_per_s": 4.1, "median_lifetime_ps": 15, "percent_of_heat_capacity_that_carries_half_the_heat": 7.4}, "frequency_below_which_heat_is_carried_cm-1": {"50%": 188, "90%": 292}, "percent_of_heat_by_frequency_cm-1": {"0 to 50": 4, "50 to 100": 12, "100 to 150": 16, "150 to 200": 22, "200 to 250": 23, "250 to 300": 13, "300 to 350": 6, "over 350": 3}, "percent_of_heat_by_branch": {"1": 26, "2": 21, "3": 23, "4": 10, "5": 6, "6": 3, "7 to 18": 10}, "modes_that_carry_the_most_heat": [{"branch": 3, "at": "q = (0, 1/9, 1/15)", "equivalent_wavevectors": 4, "frequency_cm-1": 76, "speed_km_per_s": 8.0, "lifetime_ps": 40, "percent_of_heat": 0.9}, {"branch": 3, "at": "q = (0, 0, 1/15)", "equivalent_wavevectors": 2, "frequency_cm-1": 52, "speed_km_per_s": 7.8, "lifetime_ps": 69, "percent_of_heat": 0.8}, {"branch": 3, "at": "q = (1/13, 0, 0)", "equivalent_wavevectors": 2, "frequency_cm-1": 47, "speed_km_per_s": 8.0, "lifetime_ps": 73, "percent_of_heat": 0.8}, {"branch": 3, "at": "q = (1/13, 1/9, 1/15)", "equivalent_wavevectors": 8, "frequency_cm-1": 90, "speed_km_per_s": 7.8, "lifetime_ps": 21, "percent_of_heat": 0.7}, {"branch": 1, "at": "q = (1/13, 0, 1/15)", "equivalent_wavevectors": 4, "frequency_cm-1": 40, "speed_km_per_s": 4.6, "lifetime_ps": 100, "percent_of_heat": 0.7}, {"branch": 3, "at": "q = (1/13, 1/9, 0)", "equivalent_wavevectors": 4, "frequency_cm-1": 76, "speed_km_per_s": 8.3, "lifetime_ps": 29, "percent_of_heat": 0.6}, {"branch": 1, "at": "q = (1/13, 1/9, 1/15)", "equivalent_wavevectors": 8, "frequency_cm-1": 53, "speed_km_per_s": 4.8, "lifetime_ps": 46, "percent_of_heat": 0.6}, {"branch": 1, "at": "q = (0, 0, 1/15)", "equivalent_wavevectors": 2, "frequency_cm-1": 30, "speed_km_per_s": 4.7, "lifetime_ps": 130, "percent_of_heat": 0.5}], "heat_capacity_weighted_anharmonic_linewidth_percent_of_frequency": 0.16, "cubic_forces_at_classical_thermal_displacements_percent_of_harmonic": 10, "four_phonon_percent_of_heat_carrying_phonons_scattering": 7, "tunnelling_percent_of_conductivity": 0}, "measured": ["Measured on FeS2 (pyrite, Pa-3): thermal conductivity 37.9 W/(m K) (273 K).", "Measured on FeS2 (pyrite, Pa-3): thermal conductivity 38.9 W/(m K) (single crystal, 295 K).", "Measured on FeS2 (Pa-3): thermal conductivity 38 W/(m K) (273 K)."], "structure": {"cell": {"a": 4.431, "b": 5.401, "c": 3.379}, "sites": [["Fe", "2a", 0, 0, 0], ["S", "4g", 0.201, 0.3778, 0]], "relaxed_in": "r²SCAN", "starting_structure": "a measured one from the Crystallography Open Database"}, "ground_state": {"method": "r²SCAN", "program": "dft", "energy_above_hull_meV_per_atom": 0, "magnetic_order": "none"}, "notes_on_the_results": {"notes": ["The conductivity would be 10% higher without four-phonon scattering, and 3% lower in the relaxation-time approximation.", "Our own correction for the longest sound waves, which phono3py's mesh samples poorly, gives 4% of the conductivity.", "By the fitted force constants, the lowest optical mode at Γ is 212 cm⁻¹, moving the atoms mostly along c, with 77% of its kinetic energy on Fe and 23% on S; and the lowest mode of the waves that double the cell, at q = (0, 1/2, 0), is 137 cm⁻¹, moving the atoms mostly along c, with 54% of its kinetic energy on Fe and 46% on S.", "A separate calculation of its harmonic spectrum, by frozen waves, found no imaginary mode at its own wavevectors."]}, "run_times": {"this_property": ["Drawing of randomly displaced supercells: 2 s on 4 vCPUs (AMD EPYC).", "r²SCAN single point, 158 runs: from 7 s (18 atoms, 18 k-points) to 81 s (30 atoms, 16 k-points) on 4 vCPUs (Intel Xeon), summing to 80 min.", "r²SCAN single point, 2 runs (30 atoms, 60 k-points): 51 to 54 s each on 16 vCPUs (Intel Xeon).", "r²SCAN DFPT permittivity and Born charges with their ground state (6 atoms, 200 k-points, further k-points of its own for the field's response): 24 s on 4 vCPUs (Intel Xeon).", "phono3py and FourPhonon, phonon Boltzmann transport with three-phonon scattering and randomly sampled four-phonon processes, after a fit of force constants to given forces (6 atoms, 1,755 three-phonon q-points): 4.0 min on 16 vCPUs (AMD EPYC).", "Together these used 6.9 vCPU-hours."]}}